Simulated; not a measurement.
{"formula": "Zr2AuGa", "space_group": "P4/mmm", "property": "electric field gradients and quadrupole couplings", "method": {"name": "r²SCAN", "program": "dft", "known_error": "These runs use's own PAW data, which differ from the ground state's."}, "notes": ["The gradients are for atoms at rest. Vzz is the tensor's principal value of largest size. A coupling is the size of eQVzz/h, for the isotope's tabulated quadrupole moment Q (Stone, IAEA, INDC(NDS)-0833, 2021).", "Spin–orbit coupling is left out, which can move the gradients at and beside Au. In our tests it moved some heavy elements' by next to nothing, and Bi's in Bi₂Se₃ by over half."], "caution": "Some of these results are doubtful; see the notes after them.", "values": {"sites": {"Zr": {"Vzz_1e21_V_per_m2": 1.73, "asymmetry": 0.0, "isotope": "91Zr", "quadrupole_coupling_size_MHz": 7.37, "highest_NQR_line_MHz": 2.21}, "Au": {"Vzz_1e21_V_per_m2": -13.7, "asymmetry": 0.0, "Vzz_axis": "along c", "isotope": "197Au", "quadrupole_coupling_size_MHz": 181, "highest_NQR_line_MHz": 90.6}, "Ga": {"Vzz_1e21_V_per_m2": -9.34, "asymmetry": 0.0, "isotope": "69Ga", "quadrupole_coupling_size_MHz": 38.6, "highest_NQR_line_MHz": 19.3}}}, "structure": {"cell": {"a": 3.075, "c": 8.037}, "sites": [["Zr", "2g", 0, 0, 0.2557], ["Au", "1c", 0.5, 0.5, 0], ["Ga", "1d", 0.5, 0.5, 0.5]], "relaxed_in": "r²SCAN", "starting_structure": "a calculated one from the Alexandria database"}, "ground_state": {"method": "r²SCAN", "program": "dft", "energy_above_hull_meV_per_atom": 85, "magnetic_order": "none"}, "notes_on_the_results": {"notes": ["By Löwdin's projections in the DFT code, Au's d orbitals hold 9.56 electrons, and dxy + dx²−y² − (dxz + dyz)/2 − dz² is +0.04, with z along the axis of Vzz. These counts move charge from anions to cations, so they compare only between sites with like neighbours, and to about 0.03 electron. A positive imbalance makes Vzz more positive, but uneven p orbitals, which aren't counted, often outweigh it.", "The gradient at Au is less sure than the known error says. Those of linear gold(I) were 11 to 38% too small, and those of square-planar gold(III) up to 1.9 mm/s off, most of all where the measured one is near zero.", "At Zr and Ga, a coarser mesh of k-points may change the gradient by up to a quarter, or by 0.04 × 10²¹ V/m² where it is small."]}, "run_times": {"this_property": ["r²SCAN single point with electric field gradients (4 atoms, 12,960 k-points): 2.5 min on 4 vCPUs (Intel Xeon).", "r²SCAN single point with electric field gradients on a coarser k-mesh as a check (4 atoms, 5,054 k-points): 48 s on 4 vCPUs (Intel Xeon).", "r²SCAN single point (4 atoms, 2,700 k-points): 19 s on 4 vCPUs (AMD EPYC).", "Together these used 14 vCPU-minutes."]}}